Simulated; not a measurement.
{"film": "amorphous InGaZnO₄ (cooled at 270 K/ps)", "defect": "none", "method": "Plane-wave PAW DFT in VASP 6.6.1, with the potentials In_d, Ga_d_GW, Zn, O and H, at 450 eV, in a periodic amorphous cell of about 72 metal atoms, made self-consistent at the one k-point (¼, ¼, ¼). Each run begins with a rough one in PBEsol, which in a charged cell gives a BRMIX warning, as it starts from neutral atoms. Every run is a single point at a structure that r²SCAN relaxed in our DFT code, in a cell that a learned potential had quenched. The O K edge is the absorption of X-rays by one O's 1s electron, in the dipole approximation, as the mean of three polarisations. The cell is made self-consistent, without spin, with a whole 1s electron or half of one taken from that O and from the cell, in the meta-GGA r²SCAN or LAK. With that density held, the empty levels are found at four special k-points. A line's energy is its level, plus the cost in total energy of the whole hole in the same functional, plus one constant for each method, which puts crystalline ZnO's highest peak at 537.6 eV, the median of seven published spectra, which span 1.1 eV. Lines are Gaussians, 1 eV wide at half height, and there are no vibrations or excitations of a second electron. Everything is for 528 to 548 eV. The edge is where the cross-section first reaches 0.25 Mb, the mean energy is weighted by it, and a peak is a maximum that stands out by 3% of the highest. An initial-state shift is the depth of r²SCAN's 1s level with no hole, less the mean in the perfect cell. The O were drawn at random. In, Ga and Zn count as bonded to O within 2.65, 2.35 and 2.5 Å, and to H within 2.45, 2.2 and 2.25, and H to O within 1.3.", "film's_making": "The film is modelled by 8 cubic, periodic and stoichiometric cells of 168 atoms, with no surface and no hydrogen of their own. A learned potential cooled each from a melt, at 270 K/ps from 1,900 to 700 K, at no pressure. r²SCAN relaxed the cells to zero pressure, though a cube keeps a shear stress of about 1 GPa, and aged them: it put a vacancy (neutral, and +2) or a proton at each O, or a hydride beside each metal atom, relaxed, undid that and relaxed again, and kept any form that was over 0.04 eV lower with no O–O or metal–metal bond. A wider search can still find lower ones. A sputtered or ALD film isn't made so, and its structure may differ.", "known_errors": "At three sites in r²SCAN with a whole hole, a 3×3×3 mesh in place of the four k-points changed the cross-section by 1% on average, and moved the edge and peaks by at most 0.1 eV, though a faint peak can come or go. No larger cell was tried, and no second code has repeated a spectrum.", "lab_check": "Six measured peaks of crystalline β-Ga₂O₃, In₂O₃ and Mg(OH)₂ were compared with our nearest ones. On the scale that we had fixed beforehand, from the highest peaks of ZnO and MgO, r²SCAN's with a whole hole were 1.0 eV off on average, or 30% of the peaks' spacing, which misses our bar of 15%. That matched different peaks of MgO, so after seeing the spectra we set the scale here on ZnO alone. On it the miss is 0.5 eV (15%) with a whole hole in either functional, which is no fresh test. Half a hole does as well on the oxides, but gives no separate first peak in the hydroxide. The heights weren't checked, and we found no measured spectrum of a film like these or of a defect.", "series": "O K edges: perfect cells of amorphous InGaZnO₄ (cooled at 270 K/ps)", "cell": {"name": "cell 7", "atoms": "In24 Ga24 Zn24 O96", "side_Å": 12.9, "film's_density_g/cm³": 5.75}, "atoms": [{"O": "atom 137", "neighbours_(and_how_many_O_each_metal_has)": "Zn at 1.98 Å (6 O), Zn at 2.00 Å (4 O), In at 2.17 Å (5 O), In at 2.18 Å (6 O)", "initial-state_shift_in_r²SCAN_eV": 0.11, "cross-section_in_Mb_at_every_0.5_eV_from_528_eV": {"r²SCAN, whole hole": "0.00 0.00 0.00 0.00 0.00 0.01 0.04 0.10 0.23 0.41 0.59 0.78 0.91 0.97 1.08 1.08 0.95 0.92 0.91 0.84 0.73 0.58 0.50 0.50 0.53 0.53 0.50 0.45 0.42 0.42 0.39 0.34 0.30 0.29 0.32 0.36 0.37 0.34 0.33 0.32 0.30"}, "peaks_in_eV_(and_Mb)": {"r²SCAN, whole hole": "535.2 (1.11), 540.3 (0.54), 545.8 (0.37)", "r²SCAN, half a hole": "536.8 (1.19), 545.3 (0.45)", "LAK, whole hole": "535.1 (1.10), 545.8 (0.37)"}, "edge_eV": {"r²SCAN, whole hole": 532.06, "r²SCAN, half a hole": 531.84, "LAK, whole hole": 532.03}, "mean_energy_eV": {"r²SCAN, whole hole": 538.43, "r²SCAN, half a hole": 538.68, "LAK, whole hole": 538.4}}, {"O": "atom 99", "neighbours_(and_how_many_O_each_metal_has)": "Ga at 1.92 Å (5 O), Zn at 1.94 Å (4 O), Zn at 2.08 Å (5 O), In at 2.36 Å (6 O)", "initial-state_shift_in_r²SCAN_eV": -0.22, "cross-section_in_Mb_at_every_0.5_eV_from_528_eV": {"r²SCAN, whole hole": "0.00 0.00 0.00 0.00 0.00 0.01 0.03 0.09 0.20 0.40 0.72 1.01 1.10 1.05 0.92 0.79 0.70 0.63 0.56 0.55 0.58 0.60 0.67 0.72 0.64 0.60 0.61 0.64 0.66 0.63 0.57 0.52 0.52 0.48 0.37 0.27 0.25 0.27 0.28 0.29 0.29"}, "peaks_in_eV_(and_Mb)": {"r²SCAN, whole hole": "534.0 (1.10), 539.4 (0.72), 541.9 (0.66)", "r²SCAN, half a hole": "534.4 (1.14), 539.2 (0.85), 542.0 (0.87)", "LAK, whole hole": "533.9 (1.08), 539.4 (0.67), 542.1 (0.65)"}, "edge_eV": {"r²SCAN, whole hole": 532.15, "r²SCAN, half a hole": 532.1, "LAK, whole hole": 532.12}, "mean_energy_eV": {"r²SCAN, whole hole": 538.71, "r²SCAN, half a hole": 539.02, "LAK, whole hole": 538.68}}, {"O": "atom 151", "neighbours_(and_how_many_O_each_metal_has)": "Zn at 1.93 Å (4 O), Zn at 1.99 Å (5 O), Zn at 2.03 Å (6 O), In at 2.09 Å (5 O)", "initial-state_shift_in_r²SCAN_eV": -0.05, "cross-section_in_Mb_at_every_0.5_eV_from_528_eV": {"r²SCAN, whole hole": "0.00 0.00 0.00 0.00 0.01 0.04 0.11 0.23 0.32 0.36 0.47 0.58 0.69 0.92 1.10 0.97 0.78 0.77 0.80 0.69 0.57 0.57 0.62 0.65 0.67 0.70 0.72 0.72 0.68 0.60 0.51 0.43 0.33 0.29 0.30 0.32 0.34 0.35 0.37 0.38 0.37"}, "peaks_in_eV_(and_Mb)": {"r²SCAN, whole hole": "535.0 (1.10), 536.9 (0.81), 541.3 (0.72)", "r²SCAN, half a hole": "535.0 (1.06), 536.6 (0.98), 541.5 (0.92), 547.3 (0.45)", "LAK, whole hole": "534.9 (1.06), 536.8 (0.77), 541.2 (0.70)"}, "edge_eV": {"r²SCAN, whole hole": 531.6, "r²SCAN, half a hole": 531.34, "LAK, whole hole": 531.53}, "mean_energy_eV": {"r²SCAN, whole hole": 538.83, "r²SCAN, half a hole": 539.12, "LAK, whole hole": 538.8}}, {"O": "atom 141", "neighbours_(and_how_many_O_each_metal_has)": "Ga at 1.90 Å (4 O), Ga at 1.91 Å (4 O), Zn at 2.11 Å (5 O), In at 2.27 Å (5 O)", "initial-state_shift_in_r²SCAN_eV": 0.36, "cross-section_in_Mb_at_every_0.5_eV_from_528_eV": {"r²SCAN, whole hole": "0.00 0.00 0.00 0.00 0.00 0.00 0.01 0.04 0.11 0.23 0.44 0.67 0.78 0.88 0.99 0.96 0.88 0.98 1.09 0.97 0.91 0.97 0.97 0.88 0.71 0.53 0.44 0.41 0.37 0.33 0.31 0.32 0.30 0.27 0.26 0.27 0.29 0.30 0.34 0.36 0.35"}, "peaks_in_eV_(and_Mb)": {"r²SCAN, whole hole": "535.1 (1.00), 536.9 (1.09), 538.7 (0.98)", "r²SCAN, half a hole": "535.0 (0.92), 537.0 (1.15), 538.9 (1.33)", "LAK, whole hole": "535.2 (0.95), 536.8 (1.00), 538.5 (0.97)"}, "edge_eV": {"r²SCAN, whole hole": 532.55, "r²SCAN, half a hole": 532.45, "LAK, whole hole": 532.41}, "mean_energy_eV": {"r²SCAN, whole hole": 538.6, "r²SCAN, half a hole": 539.02, "LAK, whole hole": 538.59}}, {"O": "atom 105", "neighbours_(and_how_many_O_each_metal_has)": "Ga at 1.78 Å (4 O), Ga at 1.95 Å (5 O), Ga at 1.96 Å (5 O)", "initial-state_shift_in_r²SCAN_eV": -0.42, "cross-section_in_Mb_at_every_0.5_eV_from_528_eV": {"r²SCAN, whole hole": "0.00 0.00 0.00 0.00 0.00 0.01 0.03 0.06 0.13 0.25 0.38 0.56 0.78 0.99 1.14 1.10 0.99 0.86 0.77 0.80 0.81 0.74 0.65 0.64 0.68 0.68 0.61 0.49 0.42 0.37 0.35 0.34 0.37 0.38 0.35 0.34 0.35 0.37 0.37 0.37 0.37"}, "peaks_in_eV_(and_Mb)": {"r²SCAN, whole hole": "535.1 (1.14), 537.8 (0.82), 540.2 (0.69), 544.3 (0.38)", "r²SCAN, half a hole": "535.4 (1.12), 537.7 (1.01), 540.4 (0.94), 544.0 (0.48)", "LAK, whole hole": "535.2 (1.14), 537.8 (0.78), 540.2 (0.64), 544.0 (0.39)"}, "edge_eV": {"r²SCAN, whole hole": 532.52, "r²SCAN, half a hole": 532.92, "LAK, whole hole": 532.44}, "mean_energy_eV": {"r²SCAN, whole hole": 538.85, "r²SCAN, half a hole": 539.3, "LAK, whole hole": 538.8}}, {"O": "atom 80", "neighbours_(and_how_many_O_each_metal_has)": "Ga at 1.96 Å (5 O), Zn at 2.09 Å (6 O), In at 2.19 Å (6 O), In at 2.23 Å (6 O)", "initial-state_shift_in_r²SCAN_eV": -0.35, "cross-section_in_Mb_at_every_0.5_eV_from_528_eV": {"r²SCAN, whole hole": "0.00 0.00 0.00 0.00 0.00 0.02 0.06 0.14 0.30 0.56 0.78 0.91 0.95 0.86 0.71 0.60 0.57 0.67 0.85 0.98 0.96 0.82 0.72 0.65 0.67 0.70 0.65 0.57 0.46 0.37 0.35 0.33 0.29 0.27 0.27 0.29 0.30 0.31 0.31 0.30 0.28"}, "peaks_in_eV_(and_Mb)": {"r²SCAN, whole hole": "533.9 (0.95), 537.7 (0.99), 540.4 (0.70), 547.0 (0.31)", "r²SCAN, half a hole": "534.1 (1.01), 537.7 (1.12), 540.3 (0.99)", "LAK, whole hole": "533.8 (0.94), 537.6 (0.96), 540.4 (0.67), 547.0 (0.31)"}, "edge_eV": {"r²SCAN, whole hole": 531.86, "r²SCAN, half a hole": 531.74, "LAK, whole hole": 531.84}, "mean_energy_eV": {"r²SCAN, whole hole": 538.42, "r²SCAN, half a hole": 538.7, "LAK, whole hole": 538.42}}, {"O": "atom 104", "neighbours_(and_how_many_O_each_metal_has)": "Ga at 1.88 Å (4 O), Zn at 1.98 Å (4 O), In at 2.11 Å (5 O)", "initial-state_shift_in_r²SCAN_eV": 0.0, "cross-section_in_Mb_at_every_0.5_eV_from_528_eV": {"r²SCAN, whole hole": "0.00 0.00 0.00 0.00 0.00 0.02 0.07 0.18 0.39 0.71 0.87 0.77 0.70 0.71 0.74 0.79 0.84 0.85 0.79 0.74 0.79 0.81 0.72 0.58 0.52 0.53 0.48 0.39 0.37 0.37 0.35 0.34 0.34 0.36 0.38 0.37 0.36 0.35 0.35 0.34 0.33"}, "peaks_in_eV_(and_Mb)": {"r²SCAN, whole hole": "533.0 (0.87), 536.4 (0.86), 538.4 (0.81), 545.1 (0.38)", "r²SCAN, half a hole": "533.0 (0.77), 536.3 (0.95), 538.2 (1.09)", "LAK, whole hole": "532.9 (0.85), 536.3 (0.86), 538.4 (0.77), 545.2 (0.37)"}, "edge_eV": {"r²SCAN, whole hole": 531.71, "r²SCAN, half a hole": 531.56, "LAK, whole hole": 531.7}, "mean_energy_eV": {"r²SCAN, whole hole": 538.45, "r²SCAN, half a hole": 538.7, "LAK, whole hole": 538.44}}, {"O": "atom 73", "neighbours_(and_how_many_O_each_metal_has)": "Ga at 1.90 Å (5 O), Ga at 2.04 Å (5 O), In at 2.12 Å (6 O), In at 2.30 Å (6 O)", "initial-state_shift_in_r²SCAN_eV": 0.01, "cross-section_in_Mb_at_every_0.5_eV_from_528_eV": {"r²SCAN, whole hole": "0.00 0.00 0.00 0.00 0.00 0.00 0.02 0.07 0.16 0.34 0.67 1.01 1.12 1.07 0.88 0.70 0.64 0.61 0.60 0.60 0.56 0.51 0.48 0.54 0.66 0.77 0.78 0.69 0.60 0.54 0.48 0.43 0.42 0.41 0.37 0.34 0.34 0.35 0.37 0.38 0.37"}, "peaks_in_eV_(and_Mb)": {"r²SCAN, whole hole": "534.0 (1.12), 540.8 (0.79)", "r²SCAN, half a hole": "534.7 (1.09), 537.5 (0.75), 540.7 (0.89)", "LAK, whole hole": "534.2 (1.10), 540.9 (0.73)"}, "edge_eV": {"r²SCAN, whole hole": 532.3, "r²SCAN, half a hole": 532.19, "LAK, whole hole": 532.27}, "mean_energy_eV": {"r²SCAN, whole hole": 538.91, "r²SCAN, half a hole": 539.14, "LAK, whole hole": 538.9}}], "mean_spectrum_of_those_atoms": {"cross-section_in_Mb_at_every_0.5_eV_from_528_eV": {"r²SCAN, whole hole": "0.00 0.00 0.00 0.00 0.00 0.01 0.05 0.11 0.23 0.41 0.61 0.79 0.88 0.93 0.94 0.87 0.79 0.79 0.80 0.77 0.74 0.70 0.67 0.65 0.64 0.63 0.60 0.54 0.50 0.45 0.41 0.38 0.36 0.35 0.33 0.32 0.32 0.33 0.34 0.34 0.33", "r²SCAN, half a hole": "0.00 0.00 0.00 0.00 0.01 0.03 0.08 0.16 0.27 0.40 0.55 0.69 0.80 0.91 0.96 0.92 0.89 0.90 0.92 0.93 0.91 0.87 0.83 0.81 0.81 0.80 0.77 0.71 0.66 0.60 0.53 0.48 0.46 0.42 0.40 0.39 0.39 0.39 0.39 0.39 0.38", "LAK, whole hole": "0.00 0.00 0.00 0.00 0.00 0.02 0.05 0.12 0.24 0.42 0.62 0.78 0.86 0.92 0.93 0.85 0.77 0.76 0.75 0.73 0.71 0.67 0.64 0.62 0.60 0.59 0.57 0.52 0.48 0.44 0.41 0.38 0.36 0.34 0.32 0.32 0.32 0.33 0.34 0.34 0.33"}, "peaks_in_eV_(and_Mb)": {"r²SCAN, whole hole": "534.8 (0.95)", "r²SCAN, half a hole": "535.0 (0.96), 537.4 (0.93)", "LAK, whole hole": "534.8 (0.94)"}, "edge_eV": {"r²SCAN, whole hole": 532.06, "r²SCAN, half a hole": 531.93, "LAK, whole hole": 532.03}, "mean_energy_eV": {"r²SCAN, whole hole": 538.65, "r²SCAN, half a hole": 538.96, "LAK, whole hole": 538.63}}, "run_times": ["r²SCAN ground state, with core levels and field gradients, in VASP (168 atoms): 680 s on 16 vCPUs (AMD EPYC).", "r²SCAN single point with a core hole, and its absorption at that density, in VASP, 8 runs (168 atoms): 1,898 to 3,077 s each on 16 vCPUs (AMD EPYC, Intel Xeon).", "r²SCAN single point with half a core hole, and its absorption at that density, in VASP, 8 runs (168 atoms): 1,822 to 4,274 s each on 16 vCPUs (AMD EPYC, Intel Xeon).", "LAK single point with a core hole, and its absorption at that density, in VASP, 8 runs (168 atoms): 1,374 to 4,361 s each on 16 vCPUs (AMD EPYC, Intel Xeon).", "LAK ground state, with core levels and field gradients, in VASP (168 atoms): 944 s on 16 vCPUs (AMD EPYC)."]}